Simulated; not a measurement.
{"formula": "SrMg4Pd2", "space_group": "P4_2/mnm", "property": "orbital make-up of the electronic states", "method": {"name": "r²SCAN, with Löwdin's projections of the states", "program": "our DFT code", "known_error": "In our tests on 61 crystals, our DFT code and VASP agreed within 0.05 eV on a centre and 1 point on a share nine times in ten, but another choice of orbitals often changes a share by 10 to 60% of itself, and typically moves a centre by 0.1 eV, or by 0.3 for an early metal's d and 0.7 for a metal's p."}, "notes": ["Our DFT code projects the states on free atoms' orbitals, made orthogonal by Löwdin's method, and our own script averages over energy, so counts and shares are approximate.", "A shell's centre is the mean energy of the middle 80% of its filled states, over all its element's atoms, and its marks are the means around their 10% and 90% points. Its count includes its share of the bonds, so a formally empty shell has one too.", "Energies are from the Fermi level, and states are counted down to −12 eV. A shell may have gaps between its marks, so its centre is a mean and needn't be a level. Weight in a distant band can pull a mark far out, and the centre too.", "Densities of states are of both spins, and are converged to about 5%, except beside narrow peaks and in dips. Those at the Fermi level are averaged over about 0.1 eV, so beside a steep edge they take in its tail.", "The empty d shell of Sr is projected on for the shares, and not for the counts.", "The d shell of Sr is wide enough to take in part of the neighbours' states, so its weight at the Fermi level can be too high."], "caution": "Some of these results are doubtful; see the notes after them.", "values": {"filled_shells": {"Pd 4d": {"electrons_per_atom": 9.7, "centre_eV": -3.01, "lower_mark_eV": -3.6, "upper_mark_eV": -2.5}}, "states_at_the_fermi_level_per_eV_per_atom": 0.46, "mean_states_per_eV_per_atom_in_ranges_from_the_fermi_level": {"−1.5 to 0 eV": 0.35, "−0.3 to 0 eV": 0.41, "0 to 0.3 eV": 0.41, "0 to 1.5 eV": 0.44}, "shares_at_the_fermi_level_percent": {"Sr 4d": 20, "Pd 4d": 8, "the rest": 72}, "states_at_the_fermi_level_per_eV_per_atom_of_its_element": {"Sr 4d": 0.66, "Pd 4d": 0.12}}, "structure": {"cell": {"a": 8.321, "c": 4.426}, "sites": [["Sr", "2a", 0, 0, 0], ["Mg", "8i", 0.162, 0.5882, 0], ["Pd", "4f", 0.2716, 0.2716, 0]], "relaxed_in": "r²SCAN", "starting_structure": "a calculated one from the Alexandria database"}, "ground_state": {"method": "r²SCAN", "program": "our DFT code", "energy_above_hull_meV_per_atom": 5, "magnetic_order": "none"}, "notes_on_the_results": {"notes": ["Within 1.5 eV of the Fermi level the density of states, per eV and atom and averaged over about 0.1 eV, is highest (0.59) at +1.35 eV. Within 1.5 eV of the Fermi level it is lowest (0.31) at −1.15 eV.", "The rest of the states lies in shells that aren't named, such as most elements' outer s, or in no orbital, as between the atoms. At the Fermi level it is so large that the named shells are a poor description. Most metals' empty p shells aren't projected on, so their neighbours' counts and shares take in part of that weight."]}, "run_times": {"this_property": ["Our DFT code, r²SCAN single point with density of states, 2 runs (14 atoms, 200 k-points, 960-point k-mesh for the density of states): 24 to 27 s each on 16 vCPUs (AMD EPYC).", "Of these, the runs added for the analysis of the shells (methods run: r²SCAN) used 6.4 vCPU-minutes.", "Of these, the runs added for the analysis of the Fermi level (methods run: r²SCAN) used 7.2 vCPU-minutes.", "A calculation may also rest on runs that weren't added for it."]}}